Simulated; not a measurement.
{"material": "amorphous Al₆₀Zr₄₀ oxide", "nominal_atomic_percent": {"Al": 22.22, "O": 62.96, "Zr": 14.81}, "how_its_cells_were_made": "The learned potential PET-MAD-S 1.6 cooled 6 melts of about 99 atoms (starting temperature 3600 to 4000 K) at 79 to 87 K/ps, with its pressure corrected to DFT's, to 45% of their starting temperature, and then to 300 K in a few ps. VASP, in r²SCAN+rVV10 without spin, then relaxed each glass's atoms and volume at 0 K. Springs kept the hot anions from pairing. So fast a quench leaves more disorder than a real glass has, and the composition may really crystallise or unmix.", "cell": "Number 1 of 6. One cell's values scatter about the glass's.", "atoms_in_the_cell": {"Al": 22, "O": 63, "Zr": 15}, "structure": {"method": "A learned potential's quench, last relaxed in r²SCAN+rVV10 by our DFT code.", "cubic_cell_side_angstrom": 10.597, "positions_angstrom": {"Al": [[7.18, 3.6, 1.04], [9.22, 10.23, 6.08], [7.57, 0.5, 1.07], [6.0, 8.88, 2.35], [8.33, 5.9, 8.76], [4.48, 3.07, 2.64], [5.66, 4.42, 4.46], [8.65, 3.73, 6.06], [4.23, 0.4, 0.89], [2.64, 5.97, 9.11], [8.1, 2.84, 3.44], [10.26, 4.52, 1.55], [0.27, 2.26, 5.68], [2.43, 4.85, 3.25], [2.33, 6.48, 5.51], [5.62, 5.95, 2.18], [1.56, 2.04, 1.33], [0.3, 6.85, 9.9], [8.08, 10.36, 3.73], [0.39, 6.79, 3.53], [10.25, 7.47, 6.8], [5.19, 9.95, 8.44]], "O": [[2.38, 4.76, 5.01], [0.61, 6.93, 5.37], [7.11, 3.38, 4.9], [3.07, 9.7, 1.22], [0.72, 8.19, 2.36], [7.19, 2.1, 0.13], [0.52, 3.31, 0.62], [10.08, 6.08, 0.73], [2.65, 9.95, 4.81], [4.4, 6.77, 1.09], [0.37, 0.54, 0.72], [6.4, 0.38, 7.69], [7.98, 1.23, 2.71], [5.0, 0.37, 4.99], [2.38, 6.71, 3.49], [8.28, 10.47, 10.19], [9.16, 7.01, 3.29], [8.49, 5.53, 5.98], [10.31, 3.44, 6.9], [4.99, 4.95, 6.04], [2.21, 3.16, 8.26], [4.35, 5.74, 9.17], [2.65, 3.26, 2.44], [4.53, 2.87, 4.59], [2.94, 1.68, 0.23], [3.48, 7.75, 6.01], [4.38, 4.89, 3.03], [0.21, 0.55, 6.14], [8.67, 3.85, 2.03], [4.75, 0.37, 9.78], [4.47, 8.44, 3.1], [2.09, 7.28, 10.27], [4.29, 1.31, 2.43], [5.27, 8.25, 8.77], [9.84, 6.68, 8.3], [6.08, 7.72, 5.96], [8.66, 9.62, 1.96], [6.31, 5.07, 0.72], [10.21, 8.46, 10.42], [7.78, 0.5, 5.36], [1.53, 0.38, 8.58], [8.87, 4.33, 9.32], [6.51, 5.87, 3.76], [4.54, 2.34, 7.33], [6.7, 7.48, 1.6], [2.76, 5.81, 7.28], [8.97, 8.4, 6.04], [6.66, 5.97, 8.24], [9.52, 2.83, 4.62], [6.87, 9.05, 3.87], [0.77, 8.61, 7.56], [1.41, 1.09, 2.94], [6.26, 3.23, 2.53], [1.08, 5.29, 9.36], [9.76, 10.06, 4.19], [7.92, 7.03, 10.09], [9.85, 1.76, 9.22], [5.97, 10.28, 1.33], [9.04, 10.43, 7.85], [2.07, 2.21, 5.59], [3.75, 10.28, 7.45], [7.69, 2.68, 7.21], [0.63, 5.09, 2.91]], "Zr": [[8.83, 7.66, 1.22], [7.81, 7.05, 4.9], [0.08, 3.54, 8.98], [0.17, 10.12, 2.45], [5.88, 6.79, 10.12], [6.15, 1.69, 6.07], [4.74, 8.99, 4.99], [1.85, 9.99, 6.74], [10.31, 10.28, 9.46], [2.79, 7.86, 1.63], [3.14, 1.18, 4.12], [3.2, 1.45, 8.82], [4.94, 6.55, 7.25], [3.24, 3.73, 6.55], [7.89, 1.4, 8.81]]}}, "density": {"method": "The volume that VASP's r²SCAN+rVV10 gave after the learned potential's quench.", "known_error": "It was 4% from the measured density (root mean square) in 45 oxide glasses and dense films.", "g_per_cm3": 4.14}, "thermal_conductivity": {"method": "Calculated by the harmonic theory of Allen and Feldman, in r²SCAN+rVV10 without spin, by our plane-wave PAW DFT code. That relaxed the cell's atoms again at its volume, to 0.003 eV/Å, and found its force constants by perturbation theory, at 500 eV and Γ. They were interpolated to 4×4×4 wavevectors, with the long-ranged forces of the Born charges. A mode's diffusivity sums its couplings to the others by the heat flux, and we gave that sum's delta function a Gaussian's standard deviation of 1.4 meV, which is four spacings of the lower half of the modes. The modes have Bose–Einstein statistics, and the structure is frozen at every temperature. Anharmonicity, the long free paths of sound waves, any electrons' heat and a film's interfaces are left out.", "known_error": "It usually reads low, and it failed its check on films. For about 55 bulk oxide glasses at room temperature, it gave a median 0.8 of the measured value, and 0.65 to 1.1 for eight in ten. About a quarter of those were measured as diffusivities, which we multiplied by our own heat capacities. For 19 oxide and nitride films the median was 0.8 too, but that range was 0.5 to 1.6, and it predicted the changes between one laboratory's films no better than assuming none. In–Zn and In–Ga–Zn oxides read 0.45 to 0.75, and no oxide of Hf or Zr could be checked. Other temperatures are nearly unchecked, and the cold values can be much lower still, as Si₃N₄'s was at 100 K.", "at_300_k_w_per_m_k": 1.12, "along_x_y_and_z_at_300_k_w_per_m_k": [1.15, 1.11, 1.11], "by_temperature_w_per_m_k": {"100 K": 0.479, "150 K": 0.718, "200 K": 0.898, "250 K": 1.03, "300 K": 1.12, "400 K": 1.25, "500 K": 1.32, "600 K": 1.36}}, "dielectric_response": {"method": "Perturbation theory in r²SCAN+rVV10 by our DFT code, on a shifted 2×2×2 mesh, with the ions' part from the harmonic modes at Γ. One soft mode can dominate that part in a cell.", "known_error": "These weren't themselves checked against measurements. In 356 oxide cells both constants were a median 2% above those of a method in VASP, whose static constant erred by about 25% against measured oxides. That one was 1.6 to 1.8 times too high for five of nine films with much La or Zr, and only 0.4 to 0.6 of the four highest measured constants, those of Nb₂O₅, SrTa₂O₆, LaLuO₃ and a bismuth borate.", "electronic_dielectric_constant": 3.55, "static_dielectric_constant": 13.0, "mean_born_charges_e": {"Al": 2.95, "O": -2.17, "Zr": 4.78}}, "run_times": ["r²SCAN+rVV10 relaxation, perturbation theory with a field and Allen–Feldman sums in our DFT code (100 atoms): 442 s on 16 vCPUs (AMD EPYC)."]}